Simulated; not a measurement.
{"formula": "AgMg2InSe4", "space_group": "Cm", "property": "point defect", "of": {"defect": "Se vacancy", "site": ["Se", "2a", 0.413, 0, 0.7843]}, "method": {"name": "r²SCAN+rVV10 supercell at one k-point, searched from several starting structures in PBEsol, corrected for its size, and set against HSE06's band edges", "program": "VASP 6.6.1, with our DFT code for the band edges and the permittivity, and pydefect 0.10.1 for the correction", "known_error": "Seven anion vacancies' levels were 0.6 eV from measured ones on average; formation energies were 0.5 eV off for Schottky and Frenkel pairs, nearly all in halides, and a like calculation of neutral oxygen vacancies was 0.8 eV off."}, "notes": ["Only the nearest neighbours are listed, so longer bonds may be left out.", "The remaining notes are on the crystal's structure and ground state.", "r²SCAN+rVV10 puts Cu's and Ag's filled d levels too high, so such a compound's gap is typically 0.6 to 1.1 eV too narrow, and can close."], "caution": "Some of these results are doubtful; see the notes after them.", "values": {"host_band_gap_eV": 1.16, "stable_charges": [0], "further_charges_may_be_stable": true, "transition_levels": [], "formation_energy_with_fermi_level_at_valence_band_top_eV": {"+2": 1.17, "+1": 1.32, "0": 1.06}, "formation_energy_with_fermi_level_in_mid_gap_eV": 1.06, "growth_for_these_energies": {"favours_the_defect": "most", "chemical_potentials_from_elements_at_0_K_eV": {"Se": -0.54}, "in_equilibrium_with": ["the phases into which the crystal would decompose, in its place", "elemental Ag", "solid MgSe from the Materials Project", "solid AgInSe₂ from the Materials Project", "solid MgIn₂Se₄ from the Materials Project"]}, "opposite_growth": {"chemical_potentials_from_elements_at_0_K_eV": {"Se": -0.07}, "in_equilibrium_with": ["the phases into which the crystal would decompose, in its place", "solid MgSe from the Materials Project", "solid MgSe₂ from the Materials Project"], "adds_to_formation_energy_eV": 0.47}}, "structure": {"cell": {"a": 15.444, "b": 4.238, "c": 7.34, "beta": 117.11}, "sites": [["Ag", "2a", 0, 0, 0], ["Mg", "2a", 0.2277, 0, 0.5757], ["Mg", "2a", 0.7388, 0, 0.0929], ["In", "2a", 0.4761, 0, 0.52], ["Se", "2a", 0.1876, 0, 0.2022], ["Se", "2a", 0.413, 0, 0.7843], ["Se", "2a", 0.6687, 0, 0.6945], ["Se", "2a", 0.9296, 0, 0.2799]], "relaxed_in": "r²SCAN+rVV10", "starting_structure": "a calculated one, made by putting other elements into a structure from the Materials Project or the Crystallography Open Database and relaxing it with the learned potential PET-OMat"}, "ground_state": {"method": "r²SCAN+rVV10", "program": "our DFT code", "energy_above_hull_meV_per_atom": 36, "magnetic_order": "none"}, "notes_on_the_results": {"notes": ["Charges from +2 to 0 were calculated, in a supercell of 48 atoms whose images lie 10.1 Å apart. There, at one mean-value k-point, away from Γ, VASP relaxed a range of defect structures with PBEsol, and then, with r²SCAN+rVV10, the best at each charge that the defect held. A relaxation stops, often at its first step in the second functional, once it is predicted to gain under 4 meV more in the first or 8 meV in the second, and that gain is counted. One that runs out of steps may have up to 50 meV left. The size correction (after Kumagai and Oba) uses a static permittivity of 8.3 to 9.8 by axis. Of three sites it is on the one that is lowest at a charge of +2, by 0.22 and 0.79 eV in PBEsol. Its other charges were started only there, and on another site its levels may differ. Of the four sites that Se has, only three were calculated.", "Aligned by the mean electrostatic potential, HSE06's valence-band top lies 0.41 eV below r²SCAN+rVV10's, and its conduction-band bottom 0.19 eV above r²SCAN+rVV10's, whose gap is 0.57 eV with the supercell's settings. Unless it is said below, a deep level stays put while those edges move, so its depth changes by that edge's shift.", "The defect is neutral at every Fermi level, with no level in the gap. No positive state was found to be stable in the gap (though the crossing (+2/0) lies only 0.05 eV inside the valence band).", "At a charge of 0, one Mg atom nearby moves 1.2 Å away from the site, and then has 4 Se at 2.48 to 2.76 Å.", "At a charge of +2 it or the atoms near it can rearrange, but the best such structure that was found misses being stable by 0.10 eV where it comes nearest: one Mg atom nearby moves 1.2 Å away from the site, and then has 4 Se at 2.48 to 2.75 Å.", "These energies put the crystal 36 meV per atom above its competing phases of other formulas, so it is taken as level with them, which narrows the chemical potentials' range or fixes them.", "No run was made at a negative charge, since the search stops where PBEsol shows no level of the defect's own for more electrons, so such a state isn't ruled out. Its structures include those of a second search, for the crystal's doping limits, which chooses its own starting structures and charges. That search found the best at a charge of +1. Each of those new best structures, as PBEsol had it, was also relaxed at the charges beside its own, which gave no clearly lower state in which the defect holds its charge. Such a structure was kept in place of the first search's only if r²SCAN+rVV10 put it over 0.05 eV lower, both with and without the size correction and the band edges' moves."]}, "run_times": {"this_property": ["Our DFT code, r²SCAN single point, 2 runs (8 atoms): 10 s (48 k-points) and 22 s (200 k-points) on 4 vCPUs (AMD EPYC).", "Our DFT code, r²SCAN single point with band energies (8 atoms, 120 k-points, bands at 146 k-points): 12 s on 16 vCPUs (AMD EPYC).", "Our DFT code, r²SCAN single point with band energies (8 atoms, 120 k-points, bands at 21 k-points): 20 s on 4 vCPUs (AMD EPYC).", "Our DFT code, HSE06 single point with band energies (8 atoms, 80 k-points, bands at 1 k-point): 86 s on 16 vCPUs (AMD EPYC).", "Our DFT code, r²SCAN single point with band energies (8 atoms, 108 k-points, bands at 4 k-points): 17 s on 4 vCPUs (AMD EPYC).", "Our DFT code, r²SCAN DFPT Γ-point phonons, permittivity and Born charges with their ground state (8 atoms, 200 k-points, further k-points of its own for the field's response): 2.0 min on 16 vCPUs (AMD EPYC).", "pydefect, finite-size charge corrections, 15 runs: 2 to 3 s each on 4 vCPUs (AMD EPYC), summing to 33 s.", "A calculation may also rest on runs that weren't added for it.", "Its runs, timed or not, include those on the perfect crystal, and any on an element, but not those behind its hull of competing phases."]}}